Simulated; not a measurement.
{"formula": "Sc3Ni2Al", "space_group": "P4/mmm", "property": "plasma frequency and Fermi velocity", "method": {"name": "r²SCAN", "program": "The DFT code and BoltzTraP2 26.3.1", "known_error": "In our tests on 28 metals, its plasma frequencies missed the measured ones by 13% in the median and were mostly too high, most of all in the magnets Fe and FeSn, at 1.7 and 2.6 times the measured."}, "notes": ["BoltzTraP2 interpolated the bands from 480 irreducible k-points. The sums over the Fermi surface are at 300 K, without spin–orbit coupling. The plasma frequency is Drude's, unscreened. All electrons are taken to have one mean free path λ, which isn't calculated. Correlations that make electrons heavier are left out."], "values": {"plasma_frequency_eV": 5.01, "rms_fermi_velocity_1e5_m_per_s": 5.23, "resistivity_times_mean_free_path_1e-16_ohm_m2": 10.5, "lowest_plasma_frequency_eV": 4.51, "highest_plasma_frequency_eV": 5.25, "resistivity_times_mean_free_path_along_best_axis_1e-16_ohm_m2": 9.72, "resistivity_times_mean_free_path_along_worst_axis_1e-16_ohm_m2": 12.5}, "structure": {"cell": {"a": 3.181, "c": 10.017}, "sites": [["Sc", "1a", 0, 0, 0], ["Sc", "2g", 0, 0, 0.3087], ["Ni", "2h", 0.5, 0.5, 0.1601], ["Al", "1d", 0.5, 0.5, 0.5]], "relaxed_in": "r²SCAN", "starting_structure": "a calculated one from the Alexandria database"}, "ground_state": {"method": "r²SCAN", "program": "dft", "energy_above_hull_meV_per_atom": 36, "magnetic_order": "none"}, "notes_on_the_results": {"notes": ["The plasma frequency is 5.25 eV in the ab plane and 4.51 along c, with a root mean square of 5.01. On their own k-mesh, these sums have 0.59 states per eV and atom at the Fermi level.", "The resistivity times λ is 9.72 × 10⁻¹⁶ Ω m² in the ab plane and 12.5 along c, with a harmonic mean of 10.5.", "The remaining notes are on the crystal's structure and ground state.", "Another structure of this formula, one built by analogy with a form of Mg₃Ni₂Ga, in space group Fd-3m, lies 32 meV per atom below the crystal."]}, "run_times": {"this_property": ["r²SCAN single point with band energies, 4 runs (6 atoms, 432 k-points): from 16 s to 37 s (both of those: bands at 320 k-points) on 4 vCPUs, summing to 93 s.", "r²SCAN single point with band energies (6 atoms, 432 k-points, bands at 480 k-points): 17 s on 16 vCPUs (Intel Xeon).", "BoltzTraP2, band interpolation and Boltzmann transport, 3 runs (6 atoms, 5 bands): from 5 s (84 irreducible k-points) to 9 s (480 irreducible k-points) on 4 vCPUs (AMD EPYC), summing to 20 s.", "Together these used 12 vCPU-minutes."]}}